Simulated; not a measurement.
{"formula": "Rb2CaF4", "space_group": "I4/mmm", "property": "effective masses", "method": {"name": "r²SCAN without spin–orbit coupling or phonons, as the bare bands' conductivity masses, averaged over each edge's carriers at 300 K", "program": "The DFT code and BoltzTraP2 26.3.1", "known_error": "We have no test on bands as narrow as its holes', whose masses depend strongly on the functional, and whose real carriers often hop as small polarons, while in our tests the electrons' masses of 12 semiconductors were 8% off HSE06's."}, "notes": ["A carrier's mass is the harmonic mean over directions.", "The distance to the next band is the least at one k-point, among the states within 0.1 eV of the edge.", "The remaining notes are on the crystal's structure and ground state.", "The gap of a halide in r²SCAN is typically 25 to 35% too narrow, by our tests."], "structure": {"cell": {"a": 4.418, "c": 14.05}, "sites": [["Rb", "4e", 0, 0, 0.3528], ["Ca", "2a", 0, 0, 0], ["F", "4c", 0, 0.5, 0], ["F", "4e", 0, 0, 0.1595]], "relaxed_in": "r²SCAN", "starting_structure": "a calculated one, made by putting other elements into a structure from the Materials Project or the Crystallography Open Database and relaxing it with the learned potential PET-OMat"}, "values": {"electron_mass_mₑ": 0.54, "electron_masses_by_direction_mₑ": {"in the ab plane": 0.52, "along c": 0.6}, "electron_density_of_states_mass_mₑ": 0.54, "effective_density_of_conduction_states_at_300_K_per_cm3": 9.9e+18, "conduction_bottom_at": "Γ", "distance_to_the_next_conduction_band_eV": 2.19, "hole_mass_mₑ": 16, "hole_masses_by_direction_mₑ": {"in the ab plane": 24, "along c": 9.8}, "hole_density_of_states_mass_mₑ": 25, "effective_density_of_valence_states_at_300_K_per_cm3": 3.1e+21, "valence_top_at": "Γ", "distance_to_the_next_valence_band_eV": 0.0}, "ground_state": {"method": "r²SCAN", "program": "dft", "energy_above_hull_meV_per_atom": 6, "magnetic_order": "none"}, "run_times": {"this_property": ["r²SCAN single point with band energies, 4 runs (7 atoms, 75 k-points): from 4 s (bands at 1 k-point) to 16 s (bands at 135 k-points) on 4 vCPUs (Intel Xeon), summing to 39 s.", "r²SCAN single point with band energies, 2 runs (7 atoms, 75 k-points, bands at 320 k-points): 4 to 5 s each on 16 vCPUs (Intel Xeon).", "BoltzTraP2, band interpolation and Boltzmann transport (7 atoms, 6 bands, 209 irreducible k-points): 4 s on 4 vCPUs (AMD EPYC).", "Together these used 5.3 vCPU-minutes."]}}